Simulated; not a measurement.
{"formula": "Ba2CeBe2P4", "space_group": "C2/m", "property": "refractive index and optical absorption", "method": {"name": "r²SCAN by independent particles, moved to HSE06's gap, without excitons, local fields, phonons or spin–orbit coupling", "program": "dft", "known_error": "In our tests on 54 crystals with direct gaps over 1.2 eV, it missed the refractive index measured below the gap by 3% on average, while Abbe numbers were about a quarter too high, and absorption near the edge was often only half the measured."}, "notes": ["r²SCAN misplaces the f levels of Ce, so the transitions from or to them are unreliable.", "The onsets share the error of HSE06's gap. In our three tests on gaps that end in an empty f level, HSE06 without spin–orbit coupling lay 0 to 1.1 eV above the measured optical gap.", "Coordinates of k are in the reciprocal axes of the conventional cell.", "The remaining notes are on the crystal's structure and ground state.", "r²SCAN leaves the 4f electron of trivalent Ce at the Fermi level, which can make an insulator a metal. A partly filled 4f shell has several states in r²SCAN, and a calculation can end in one that is up to 0.1 eV per atom above the lowest."], "caution": "The crystal's structure or ground state is in some doubt; see the notes after the results.", "values": {"refractive_index_at_long_wavelengths": 3.29, "electronic_permittivity": 10.8, "refractive_index_at_589_nm": 3.39, "refractive_index_at_589_nm_by_polarisation": {"along b": 3.29, "along c": 3.22, "perpendicular to the bc plane": 3.66}, "birefringence_at_long_wavelengths": 0.307, "birefringence_at_589_nm": 0.448, "abbe_number": null, "onset_of_direct_absorption_at_1_per_μm_eV": 1.46, "onset_above_band_gap_eV": 0.46, "onset_of_direct_absorption_at_10_per_μm_eV": 1.6, "direct_absorption_at_589_nm_per_μm": 24, "efficiency_of_an_ideal_solar_cell_0.5_μm_thick_by_direct_absorption_percent": 20.1}, "structure": {"cell": {"a": 14.923, "b": 4.001, "c": 7.459, "beta": 110.96}, "sites": [["Ba", "4i", 0.1367, 0, 0.5746], ["Ce", "2a", 0, 0, 0], ["Be", "4i", 0.3244, 0, 0.0224], ["P", "4i", 0.205, 0, 0.1506], ["P", "4i", 0.4734, 0, 0.238]], "relaxed_in": "r²SCAN", "starting_structure": "a calculated one from the Alexandria database"}, "ground_state": {"method": "r²SCAN", "program": "dft", "energy_above_hull_meV_per_atom": 44, "magnetic_order": "none"}, "notes_on_the_results": {"notes": ["Every transition is moved up by 0.46 eV, which makes the least direct gap 1.34 eV, as in HSE06. The band gap in HSE06 is 1.00 eV, and without phonons nothing is absorbed between the two.", "The transition across r²SCAN's least direct gap, at a point near k = (0, 0.2, 0), is forbidden or nearly so: its Kane energy 2|p|²/m is under 0.01 eV. The first transition at that point whose mean Kane energy is 1 eV or more lies 2.61 eV higher.", "The polarisations' onsets lie close together: their spread, from where one reaches 1 per μm to where all do, is 0.06 eV.", "Up to 8 eV, the mean ε₂, smoothed by 0.1 eV, has peaks of 9.5 at 1.8 eV and 10 at 4.1 eV.", "Light of 589 nm lies above the direct gap, so the index there is the real part of a complex one, which we haven't tested and which can change fast with the wavelength. The mean index doesn't rise from 656 nm to 486, where it is 3.59 and 3.24, so it has no Abbe number.", "Sunlight (AM1.5G) offers 48.2 mA/cm² above the band gap of 1.00 eV, of which a film 500 nm thick on a mirror, with no reflection at its front, absorbs 31.2 by direct transitions. With only the radiative loss of a perfect absorber with that gap, a film's efficiency would be 20.1%. With so indirect a gap a real film also absorbs with a phonon's help, as silicon does, and could be far more efficient.", "The remaining notes are on the crystal's structure and ground state.", "At its size, the gap in r²SCAN is typically 20 to 40% too narrow, by our tests, and can be under half the real one.", "Its Ce comes out tetravalent, with no moment, which is doubtful in a compound without N, O, F or Cl: in our tests Ce was trivalent in all 30 such compounds that had a gap and a measured structure, though most of their formulas ask for that. So the real crystal, if it exists, may have moments on Ce, and then a narrower gap or none, whatever the method's usual error."]}, "run_times": {"this_property": ["HSE06 single point with band energies (9 atoms, 80 k-points, bands at 6 k-points): 3.3 min on 16 vCPUs (Intel Xeon).", "r²SCAN single point with independent-particle optics (9 atoms, 160 k-points, 80-point k-mesh for the optics, 90 bands, k·p interpolation between the k-points): 79 s on 4 vCPUs (Intel Xeon).", "r²SCAN single point with independent-particle optics (9 atoms, 160 k-points, 1 k-point for the optics, 36 empty bands): 42 s on 4 vCPUs (Intel Xeon).", "Together these used 60 vCPU-minutes."]}}